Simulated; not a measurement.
{"formula": "Cs3PuO4(OH)2·3H2O", "space_group": "C2/c", "property": "magnetic ground state among collinear orders", "method": {"name": "r²SCAN", "program": "dft", "known_error": "On compounds of Ce, Yb and the actinides in our tests, it told rightly whether a magnet has a net moment or is an antiferromagnet in 29 of 41, and gave moments to 30 of 43 that have no magnetic order."}, "notes": ["The moments are spins alone, and a site's is that within a sphere whose radius is about 0.4 of its atom's shortest bond.", "A label such as O4 counts that element's sites, in the structure's order.", "The values with spin–orbit coupling rest on a further run, with no atom moved and the spins started along c. All the others leave it out. A small change in an actinide's spin doesn't show that the coupling matters little.", "A partly filled 5f shell has several states in r²SCAN, and a calculation can end in one that is up to 0.1 eV per atom above the lowest, with another gap and another ranking of the magnetic orders.", "The moments on plutonium are the spins alone, without the orbital moment, which opposes the spin and is usually as large or larger. The real moments on plutonium, and their order, may be quite different, or they may vanish.", "This is the lowest state found from eight collinear starts.", "r²SCAN puts the filled 5f levels of plutonium too high and the empty ones too low, so the real gap may be much wider than r²SCAN's, as it was by 1.5 to 2 eV in our tests of three dioxides.", "With spin–orbit coupling a gap in r²SCAN is usually too narrow, so it needn't be nearer the real one than the gap without."], "caution": "Some of these results are doubtful; see the notes after them.", "structure": {"cell": {"a": 12.56, "b": 11.458, "c": 8.013, "beta": 92}, "sites": [["Cs", "4e", 0, 0.0645, 0.25], ["Cs", "8f", 0.1987, 0.4093, 0.4528], ["Pu", "4c", 0.25, 0.25, 0], ["O", "4e", 0, 0.5204, 0.25], ["O", "8f", 0.0714, 0.1832, 0.5829], ["O", "8f", 0.0782, 0.3424, -0.0067], ["O", "8f", 0.1869, 0.1237, 0.8844], ["O", "8f", 0.2223, 0.1805, 0.2032], ["H", "8f", 0.0137, 0.2419, 0.5644], ["H", "8f", 0.0304, 0.4263, 0.8382], ["H", "8f", 0.0594, 0.3843, 0.0929], ["H", "8f", 0.0971, 0.1875, 0.6986]], "relaxed_in": "r²SCAN", "starting_structure": "a measured one from the Crystallography Open Database"}, "values": {"magnetic_order": "ferromagnetic", "kind_of_order_is_decided_in_this_method": false, "net_moment_μB_per_formula_unit": 1.0, "magnetisation_T": 0.04, "site_moments_μB": {"Pu": 0.94, "O4": -0.04, "O5": -0.04}, "with_spin_orbit": {"sizes_of_spin_moments_μB": {"Pu": 0.9}, "net_spin_moment_μB_per_formula_unit": 0.96}, "without_it_on_the_same_k_points": {"sizes_of_spin_moments_μB": {"Pu": 0.94}, "net_spin_moment_μB_per_formula_unit": 1.0}}, "ground_state": {"method": "r²SCAN", "program": "dft", "energy_above_hull_meV_per_atom": 0}, "notes_on_the_results": {"notes": ["The lowest orders that were compared lie within 1 meV per magnetic atom of each other, so in this method the crystal would order only below about 10 K, if at all, unless other pairs of spins couple more strongly.", "The magnetic order is undecided, since the lowest states are too close to rank with confidence. One of them has opposed spins and no net moment, and the values are for another."]}}